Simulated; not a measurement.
{"formula": "Zn2SnSiAs4", "space_group": "I-4", "property": "point defect", "of": {"defect": "Al on Si's site"}, "method": {"name": "r²SCAN supercell at one k-point, searched from several starting structures in PBEsol, corrected for its size, and set against HSE06's band edges", "program": "VASP 6.6.1, with our DFT code for the band edges and the permittivity, and pydefect 0.10.1 for the correction", "known_error": "Twenty-four acceptors' levels were 0.26 eV from measured ones on average, and mostly too deep; formation energies were 0.5 eV off for Schottky and Frenkel pairs, nearly all in halides, and a like calculation of neutral oxygen vacancies was 0.8 eV off."}, "notes": ["Charges from +1 to −1 were calculated, in a supercell of 48 atoms whose images lie 10.7 Å apart. There, at one mean-value k-point, away from Γ, VASP relaxed eight defect structures with PBEsol, and then, with r²SCAN, the best at each charge that the defect held. A relaxation stops, often at its first step in the second functional, once it is predicted to gain under 4 meV more in the first or 8 meV in the second, and that gain is counted. One that runs out of steps may have up to 50 meV left. The size correction (after Kumagai and Oba) uses a static permittivity of 14.0 to 14.2 by axis.", "Only the nearest neighbours are listed, so longer bonds may be left out."], "structure": {"cell": {"a": 5.733, "c": 11.356}, "sites": [["Zn", "2a", 0, 0, 0], ["Zn", "2c", 0, 0.5, 0.25], ["Sn", "2b", 0, 0, 0.5], ["Si", "2d", 0, 0.5, 0.75], ["As", "8g", 0.2297, 0.2454, 0.8672]], "relaxed_in": "r²SCAN", "starting_structure": "a calculated one from the Open Quantum Materials Database"}, "values": {"host_band_gap_eV": 1.36, "stable_charges": [0, -1], "transition_levels": [{"charges": "0/-1", "above_valence_band_eV": 0.02, "below_conduction_band_eV": 1.34, "kind": "shallow acceptor"}], "formation_energy_with_fermi_level_at_valence_band_top_eV": {"0": 0.51, "-1": 0.53}, "formation_energy_with_fermi_level_in_mid_gap_eV": -0.15, "growth_for_these_energies": {"favours_the_defect": "most", "chemical_potentials_from_elements_at_0_K_eV": {"Al": -1.02, "Si": -0.45}, "in_equilibrium_with": ["the phases into which the crystal would decompose, in its place", "solid ZnSiAs₂ from the Materials Project", "solid AlAs from the Materials Project", "solid Zn₃As₂ from the Materials Project", "solid ZnAs₂ from the Materials Project"]}}, "ground_state": {"method": "r²SCAN", "program": "our DFT code", "energy_above_hull_meV_per_atom": 7, "magnetic_order": "none"}, "notes_on_the_results": {"notes": ["Aligned by the mean electrostatic potential, HSE06's valence-band top lies 0.20 eV below r²SCAN's, and its conduction-band bottom 0.19 eV above r²SCAN's, whose gap is 0.97 eV with the supercell's settings. These values leave out spin–orbit coupling, which narrows the ground state's gap by 0.10 eV. Unless it is said below, a deep level stays put while those edges move, so its depth changes by that edge's shift.", "The level (0/−1) is shallow: no deeper state of its hole was found by a search that began in PBEsol, and a hydrogen-like model with a calculated band mass of 0.36 free-electron masses binds it by roughly 0.024 eV.", "At a charge of −1, it has 4 As at 2.44 Å, where Si had 4 As at 2.37 Å.", "These energies put the crystal 7 meV per atom above its competing phases of other formulas, which is within the functional's error, so it is taken as level with them, which narrows the chemical potentials' range or fixes them.", "With the Fermi level less than 0.83 eV below the conduction-band bottom its energy is below zero, so it would form until it had pushed the Fermi level back.", "The remaining notes are on the crystal's structure and ground state.", "At its size, the gap in r²SCAN is typically 20 to 40% too narrow, by our tests, and can be under half the real one."]}, "run_times": {"this_property": ["Our DFT code, r²SCAN single point (8 atoms, 4×4×4 k-mesh): 9 s on 4 vCPUs (AMD EPYC).", "Our DFT code, HSE06 single point with band energies (8 atoms, 75 k-points, bands at 3 k-points): 60 s on 16 vCPUs (AMD EPYC).", "Our DFT code, r²SCAN single point with band energies (8 atoms, 5×5×5 k-mesh, bands at 4 k-points): 12 s on 4 vCPUs (AMD EPYC).", "Our DFT code, r²SCAN DFPT Γ-point phonons, permittivity and Born charges with their ground state (8 atoms, 128 k-points, further k-points of its own for the field's response): 63 s on 16 vCPUs (AMD EPYC).", "pydefect, finite-size charge corrections, 7 runs: 2 to 3 s each on 4 vCPUs (AMD EPYC), summing to 15 s.", "Its runs, timed or not, include those on the perfect crystal, and any on an element, but not those behind its hull of competing phases."]}}